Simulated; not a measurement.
{"formula": "ScGaCr2O6", "space_group": "R3", "property": "electric field gradients and quadrupole couplings", "method": {"name": "r²SCAN+U (U = 1 eV on Cr)", "program": "dft", "known_error": "In our tests on 74 crystals, none a known magnet or with a U, 83 quadrupole couplings lay typically 10% from the measured ones, but small ones can be far off, and in four salts with nearly degenerate d orbitals Fe's Mössbauer splittings were mostly 1.6 to 3 times too large."}, "notes": ["The gradients are for atoms at rest. Vzz is the tensor's principal value of largest size. A coupling is the size of eQVzz/h, for the isotope's tabulated quadrupole moment Q (Stone, IAEA, INDC(NDS)-0833, 2021). A site's number counts its element's sites in the structure's order.", "The gradients are those of the magnetic state, whose order, uneven filling of the orbitals or slight distortion can give a site a gradient or an asymmetry that the structure's symmetry forbids. Where it makes a site's atoms differ, the largest is given. An NQR line leaves out the hyperfine field of that order, which would split it.", "The remaining notes are on the crystal's structure and ground state.", "In our tests on oxides, the gap in r²SCAN with a U missed measured ones by 0.5 eV on average, and was about as often too wide as too narrow.", "r²SCAN+U can choose the wrong magnetic order, or give one to a crystal that really has none."], "values": {"sites": {"Sc": {"Vzz_1e21_V_per_m2": 2.98, "asymmetry": 0.0, "isotope": "45Sc", "quadrupole_coupling_size_MHz": 15.8, "highest_NQR_line_MHz": 3.39}, "Ga": {"Vzz_1e21_V_per_m2": 2.94, "asymmetry": 0.0, "Vzz_axis": "along c", "isotope": "69Ga", "quadrupole_coupling_size_MHz": 12.2, "highest_NQR_line_MHz": 6.08}, "Cr1": {"Vzz_1e21_V_per_m2": -0.23, "asymmetry": 0.0, "isotope": "53Cr", "quadrupole_coupling_size_MHz": 0.823, "highest_NQR_line_MHz": 0.411}, "Cr2": {"Vzz_1e21_V_per_m2": 0.51, "asymmetry": 0.0, "isotope": "53Cr", "quadrupole_coupling_size_MHz": 1.85, "highest_NQR_line_MHz": 0.927}, "O1": {"Vzz_1e21_V_per_m2": -5.76, "asymmetry": 0.35, "isotope": "17O", "quadrupole_coupling_size_MHz": 3.57, "highest_NQR_line_MHz": 1.05}, "O2": {"Vzz_1e21_V_per_m2": 4.28, "asymmetry": 0.79, "isotope": "17O", "quadrupole_coupling_size_MHz": 2.65, "highest_NQR_line_MHz": 0.726}}}, "structure": {"cell": {"a": 5.079, "c": 13.655}, "sites": [["Sc", "3a", 0, 0, 0], ["Ga", "3a", 0, 0, 0.4956], ["Cr", "3a", 0, 0, 0.291], ["Cr", "3a", 0, 0, 0.7926], ["O", "9b", 0.0033, 0.3103, 0.8868], ["O", "9b", 0.0204, 0.7155, 0.39]], "relaxed_in": "r²SCAN+U (U = 1 eV on Cr)", "starting_structure": "a calculated one from the Alexandria database"}, "ground_state": {"method": "r²SCAN+U", "program": "dft", "energy_above_hull_meV_per_atom": 38, "magnetic_order": "ferromagnetic"}, "notes_on_the_results": {"notes": ["By Löwdin's projections, Ga's p orbital along the axis of Vzz holds 0.44 electrons, and the two across it 0.46 each on average. These counts move charge from anions to cations, so they compare only between sites with like neighbours, and to about 0.03 electron. In our tests an imbalance of under 0.2 electron followed the gradient poorly."]}, "run_times": {"this_property": ["r²SCAN+U single point with electric field gradients (10 atoms, 8×8×8 k-mesh, spin-polarised): 22 s on 16 vCPUs (AMD EPYC).", "r²SCAN+U single point (10 atoms, 8×8×8 k-mesh, spin-polarised): 29 s on 16 vCPUs (AMD EPYC).", "Together these used 14 vCPU-minutes."]}}